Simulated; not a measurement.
{"formula": "Mn3Cr3S8", "space_group": "R-3m", "property": "band gap", "method": {"name": "HSE06, without phonons or spin–orbit coupling", "program": "dft", "known_error": "In our tests HSE06 and r²SCAN disagreed on which magnets are half-metals, as on Co₂MnSi and Co₂FeSi, and we have no test of one spin's gap against measurement."}, "notes": ["HSE06 exaggerates a metal's splitting of the spins, and can make a half-metal of one that really has no such gap, or no moments.", "The calculation keeps the crystal's symmetry, so it could miss a gap that needs orbitals or charges to order, or atoms to pair.", "The remaining notes are on the crystal's structure and ground state.", "Without a U, r²SCAN can turn an insulating sulfide or selenide with moments into a metal, as r²SCAN did GaV₄S₈ in our tests, though most such metals had no gap in HSE06 either.", "r²SCAN can give a metal moments that are too large, or that the real one lacks, and can choose the wrong order."], "caution": "The crystal's structure or ground state is in some doubt; see the notes after the results.", "values": {"band_gap_eV": 0.0, "gap_of_one_spin_eV": 2.64}, "structure": {"cell": {"a": 7.158, "c": 17.543}, "sites": [["Mn", "3a", 0, 0, 0], ["Mn", "6c", 0, 0, 0.3757], ["Cr", "9d", 0.5, 0, 0.5], ["S", "6c", 0, 0, 0.2392], ["S", "18h", 0.1534, 0.8466, 0.0886]], "relaxed_in": "r²SCAN", "starting_structure": "a calculated one from the Alexandria database"}, "ground_state": {"method": "r²SCAN", "program": "dft", "energy_above_hull_meV_per_atom": 12, "band_gap_eV": 0.0, "magnetic_order": "ferrimagnetic", "kind_of_order_is_decided_in_this_method": false}, "notes_on_the_results": {"notes": ["It is a half-metal in HSE06: the minority spin has a gap of 2.64 eV, with the Fermi level about 1.0 eV above the gap's lower edge.", "In r²SCAN it is a half-metal too.", "The remaining notes are on the crystal's structure and ground state.", "The magnetic order is undecided, since the lowest states are too close to rank with confidence.", "The Mn ions lie on a symmetry axis and, by a rough count from the net moment, may have their d level partly filled, and no run started from a Jahn–Teller distortion that alternates from ion to ion. So r²SCAN could have missed a gap that needs such a distortion, or an order of the orbitals or charges.", "In its magnetic order, a distortion shifts atoms by up to 0.03 Å, which is averaged out in the structure that is given."]}, "run_times": {"this_property": ["HSE06 single point with band energies, 2 runs (14 atoms, 4×4×4 k-mesh, bands at 4 k-points, spin-polarised): 1.9 to 2.0 min each on 16 vCPUs (AMD EPYC).", "PBEsol+U single point, 6 runs (14 atoms, 2×2×2 k-mesh, spin-polarised): 7 to 13 s each on 4 vCPUs (AMD EPYC), summing to 56 s.", "PBEsol+U search for the lowest filling of the orbitals (14 atoms, 2×2×2 k-mesh, spin-polarised, light settings): 42 s on 4 vCPUs (AMD EPYC).", "Together these used 69 vCPU-minutes."]}}